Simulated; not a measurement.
{"formula": "BeSe", "space_group": "F-43m", "property": "point defect", "of": {"defect": "O on Se's site"}, "method": {"name": "r²SCAN supercell at one k-point, searched from several starting structures in PBEsol, corrected for its size, and set against HSE06's band edges", "program": "VASP 6.6.1, with our DFT code for the band edges and the permittivity, and pydefect 0.10.1 for the correction", "known_error": "This sort of defect wasn't checked systematically, but donors' levels deeper than 0.1 eV were 0.4 eV from measured ones on average, and anion vacancies' 0.6 eV; formation energies were 0.5 eV off for Schottky and Frenkel pairs, nearly all in halides, and a like calculation of neutral oxygen vacancies was 0.8 eV off."}, "notes": ["An electron that might trap itself beside it wasn't sought. Only the nearest neighbours are listed, so longer bonds may be left out.", "The remaining notes are on the crystal's structure and ground state.", "The gap in r²SCAN is typically 20 to 30% too narrow, by our tests."], "caution": "Some of these results are doubtful; see the notes after them.", "structure": {"cell": {"a": 5.162}, "sites": [["Be", "4a", 0, 0, 0], ["Se", "4c", 0.25, 0.25, 0.25]], "relaxed_in": "r²SCAN", "starting_structure": "a calculated one from the Materials Project"}, "values": {"stable_charges": null, "transition_levels": null, "formation_energy_with_fermi_level_at_valence_band_top_eV": null, "formation_energy_with_fermi_level_in_mid_gap_eV": null}, "ground_state": {"method": "r²SCAN", "program": "our DFT code", "energy_above_hull_meV_per_atom": 0, "magnetic_order": "none"}, "notes_on_the_results": {"notes": ["Charges from +2 to −2 were calculated, in a supercell of 54 atoms whose images lie 11.0 Å apart. There, at one mean-value k-point, away from Γ, VASP relaxed 14 defect structures with PBEsol, and then, with r²SCAN, the best at each charge that the defect held. A relaxation stops, often at its first step in the second functional, once it is predicted to gain under 4 meV more in the first or 8 meV in the second, and that gain is counted. One that runs out of steps may have up to 50 meV left. The size correction (after Kumagai and Oba) uses a static permittivity of 7.5.", "The band edges are HSE06's, by our DFT code, 3.5 eV apart. Aligned by the mean electrostatic potential, HSE06's valence-band top lies 0.33 eV below r²SCAN's, and its conduction-band bottom 0.04 eV above r²SCAN's, whose gap is 3.12 eV with the supercell's settings. Unless it is said below, a deep level stays put while those edges move, so its depth changes by that edge's shift.", "The defect's levels aren't settled, since at a charge of −2 the whole cell rearranged. Started from the same rearrangement, the perfect supercell gains nothing that matters in PBEsol, so the rearrangement is the defect's own, and reaches too far for this cell.", "The study goes on without counting those runs of the defect, so none of the numbers below is settled. As the Fermi level rises through the gap, the defect's charge goes from 0 to −1. (0/−1) lies 3.36 eV above the valence-band top and 0.14 eV below the conduction-band bottom.", "At a charge of 0, it has 4 Be at 1.81 to 1.84 Å, where Se had 4 Be at 2.24 Å. At a charge of −1, with one unpaired electron and 57% of the atoms' spin on one Be, it has 3 Be at 1.61 Å, where Se had 4 Be at 2.24 Å, and lies 0.6 Å off the site.", "Formation energy, not settled: 2.56 eV with the Fermi level in mid-gap (2.56 eV at the valence-band top and 2.42 eV at the conduction-band bottom), under the conditions of growth that favour the defect most, with chemical potentials, counted from the elements at 0 K, of −4.08 eV for O and 0.00 eV for Se, in equilibrium with solid BeO from the Materials Project.", "At a charge of −2 at least one starting structure didn't settle, or rearranged the whole cell, and is left out.", "These further numbers aren't settled. Another state at a charge of −2 isn't counted, since the whole cell rearranged. If it is counted, then by r²SCAN's own states, at 0, −1 and −2, the uncounted state at a charge of −2 misses being stable by 0.27 eV."]}, "run_times": {"this_property": ["Our DFT code, r²SCAN single point (2 atoms, 7×7×7 k-mesh): 6 s on 4 vCPUs (Intel Xeon).", "Our DFT code, HSE06 single point with band energies (2 atoms, 5×5×5 k-mesh, bands at 2 k-points): 7 s on 16 vCPUs (Intel Xeon).", "Our DFT code, r²SCAN single point with band energies (2 atoms, 8×8×8 k-mesh, bands at 4 k-points): 5 s on 4 vCPUs (Intel Xeon).", "Our DFT code, r²SCAN DFPT Γ-point phonons, permittivity and Born charges with their ground state (2 atoms, 7×7×7 k-mesh, 7×7×7 k-mesh for the density and further k-points of its own for the field's response): 4 s on 4 vCPUs (AMD EPYC).", "pydefect, finite-size charge corrections, 16 runs: 1 to 2 s each on 4 vCPUs (AMD EPYC), summing to 29 s.", "Its runs, timed or not, include those on the perfect crystal, and any on an element, but not those behind its hull of competing phases."]}}